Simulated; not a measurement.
{"property": "migration barrier of a dopant or an impurity", "host": "SiC", "host_structure": "3C", "guest": "Zr", "defect": "interstitial Zr", "charge": 4, "unpaired_electrons": 0, "choice_of_charge": "A rough first look in r²SCAN tried the charges +4, +3, +2, +1 and 0. This one was taken as the lowest of those over part of the gap. It needn't be the stable one at a given Fermi level.", "definition": "The highest point of the lowest path that was found on which the guest can travel without end in at least one direction, counted from the defect's lowest form (a form is a relaxed local minimum), at a fixed charge and spin. As for diffusion in equilibrium, the path needn't pass through that form, though a guest that starts there has to get out of it first. The guest may take a host atom's site while that atom stays beside it (within 3.3 Å for the lowest form, unless the path has a lower one, and about 4.7 Å on the way, or 0.3 Å more in the larger cell). It leaves out the energy to form the defect, and any trapping at others.", "method": "Plane-wave PAW DFT in our DFT code, on the host's r²SCAN lattice, with the supercell fixed and all atoms free. Forms were relaxed from many starts and joined by climbing-image elastic bands, in r²SCAN at 420 eV, in 128 sites with one mean-value k-point. The search then went on from its low forms and hops in 250 sites with one mean-value k-point. In all it took 109 relaxations and 86 bands in r²SCAN. r²SCAN's barrier is from single points on the deciding structures, at 520 eV with 2×2×2 k-points. HSE06's adds to each of those the change from r²SCAN to HSE06 in the 128-site cell, where both relaxed the forms and the bands. HSE06 had no search of its own. The barrier has no spin polarisation. Single points at 420 eV, with the searches' k-points, then tested the lowest form and the highest saddle against r²SCAN's triplet and, if that lay under 2.5 eV above, against a start with opposite spins. Warnings about magnetism can come from those. A charged cell has a uniform background, and no correction, which would nearly cancel in a barrier. There is no zero-point, thermal, spin–orbit or added dispersion term.", "known_errors": "Against measured barriers of interstitials, r²SCAN missed 13 in covalent semiconductors, mostly silicon, by 0.11 eV on average (at worst 0.75 too low); 5 of H, Li and He in TiO₂, SnO₂ and In₂O₃ by 0.42 eV on average (at worst 1.15 too low); and 10 loosely measured ones, most in nitrides, by 0.43 eV on average (at worst 1.15 too low). HSE06 did about as well. None was of a halogen or in HfO₂, ZrO₂ or Al₂O₃, and a measured barrier can include trapping or be along a harder direction. The search can miss a lower form or path. A second one, with other random starts and twice the effort, moved 3 of 97 barriers by over 0.1 eV. VASP, on the same structures, came within 0.02 eV of 18 r²SCAN barriers of closed-shell defects in hosts with a gap, on average, and 0.11 at worst.", "doubts": ["Some of these results are doubtful; see the notes after them."], "migration_barrier_eV": {"r2SCAN": 2.89, "HSE06": 2.84}, "r2SCAN_barrier_is_for_travel": "in all three dimensions, to within about 0.05 eV", "directions": {"about": "These are r²SCAN's as relaxed, and those by extent count from form A. Directions and planes are in the conventional cell, and stand for their equivalents, which together may span more dimensions than one path does. All but the lowest had a lighter search, and so are upper bounds.", "r2SCAN_barriers_by_extent_of_travel_eV": {"in all three dimensions": 2.81}, "if_it_never_rests_on_a_host_site": {"r2SCAN_barrier_eV": 1.87, "from_a_form_whose_r2SCAN_energy_is_eV": 0.94, "which_is": "Zr between the sites. Nearest to the guest are 4 C at 2.02 to 2.03 Å and 6 Si at 2.49 Å."}}, "path": {"about": "Structures and energies here are r²SCAN's as relaxed, before the final single points, and energies count from form A. A letter stands for all of a form's copies by symmetry, and a hop may be taken either way. Up to five of the lowest forms are listed, with those on the path. Other atoms than those named may lie well off their sites.", "forms": {"A": {"r2SCAN_energy_eV": 0.0, "is": "Zr 0.3 Å from a site of Si, with a displaced Si atom 2.6 Å from it. Nearest to the guest are 4 C at 2.04 to 2.23 Å."}, "B": {"r2SCAN_energy_eV": -0.07, "is": "Zr 0.4 Å from a site of Si, with a displaced Si atom 2.6 Å from it. Nearest to the guest are 4 C at 2.04 to 2.28 Å."}, "C": {"r2SCAN_energy_eV": 0.94, "is": "Zr between the sites. Nearest to the guest are 4 C at 2.02 to 2.03 Å and 6 Si at 2.49 Å."}, "D": {"r2SCAN_energy_eV": 2.24, "is": "Zr between the sites, with a displaced Si atom 2.4 Å from it. Nearest to the guest are 1 C at 1.95 Å, 2 C at 2.19 Å and 2 Si at 2.36 to 2.42 Å."}, "E": {"r2SCAN_energy_eV": 2.45, "is": "Zr 0.5 Å from a site of Si, with a displaced Si atom 2.3 Å from it. Nearest to the guest are 1 C at 1.95 Å, 3 C at 2.22 to 2.23 Å and 1 Si at 2.32 Å."}}, "hops": [{"hop": 1, "between": ["D", "B"], "largest_moves": "Si by 1.7 Å and Zr by 1.1 Å", "r2SCAN_energies_along_it_eV": [2.19, 2.33, 1.72, 0.36, -0.07, -0.05]}, {"hop": 2, "between": ["D", "D"], "largest_moves": "Si by 1.2 Å, Si by 1.2 Å and Zr by 0.8 Å", "r2SCAN_energies_along_it_eV": [2.24, 2.61, 2.82, 2.82, 2.75, 2.41, 2.24], "is_the_highest": true}], "a_sequence_of_hops_that_repeats": [1, 2, 1], "at_the_highest_saddle": "Nearest to the guest are 3 C at 2.07 to 2.11 Å, 3 Si at 2.30 to 2.31 Å, 3 C at 2.49 to 2.54 Å and 1 Si at 2.52 Å."}, "r2SCAN_as_relaxed_by_sites_in_the_supercell_eV": {"128": 2.93, "250": 2.89, "128, for the larger cell's form and saddle": 2.96}, "structures": {"about": "The cells are the host's r²SCAN ones. The atoms are those within 4.5 Å of the guest, in Å from it, as r²SCAN relaxed them. The saddle needn't lie beside the lowest form.", "space_group": "F-43m (216)", "conventional_cell_ang": [[4.356, 0.0, 0.0], [0.0, 4.356, 0.0], [0.0, 0.0, 4.356]], "supercell_ang": [[0.0, 10.891, 10.891], [10.891, 0.0, 10.891], [10.891, 10.891, 0.0]], "lowest_form": ["Zr 0.00 0.00 0.00", "C -0.96 1.27 -1.27", "C -0.96 -1.27 1.27", "C 1.60 1.10 1.10", "C 1.60 -1.10 -1.10", "Si 2.56 0.00 0.00", "Si -1.93 -0.03 2.25", "Si -1.93 2.25 -0.03", "Si -1.93 0.03 -2.25", "Si -1.93 -2.25 0.03", "Si 0.30 2.21 2.21", "Si 0.30 -2.21 -2.21", "Si 0.30 -2.23 2.23", "Si 0.30 2.23 -2.23", "C -2.93 1.08 1.08", "C -2.93 -1.08 -1.08", "Si 2.55 0.00 2.40", "Si 2.55 2.40 0.00", "Si 2.55 -2.40 0.00", "Si 2.55 0.00 -2.40", "C -0.75 1.06 3.25", "C -0.75 3.25 1.06", "C -0.75 -1.07 -3.25", "C -0.75 -3.25 -1.07", "C 1.41 -1.11 3.29", "C 1.41 3.29 -1.11", "C 1.41 -3.29 1.11", "C 1.41 1.11 -3.29", "C 3.59 -1.06 1.06", "C 3.59 1.06 -1.06", "Si -4.04 0.00 0.00", "Si 0.32 0.00 4.39", "Si 0.32 4.39 0.00", "Si 0.32 -4.39 0.00", "Si 0.32 0.00 -4.39"], "highest_saddle": ["Zr 0.00 0.00 0.00", "C -2.02 0.21 0.40", "C 0.32 0.36 -2.04", "C 0.41 -2.05 0.27", "Si -1.02 -0.93 1.84", "Si -0.77 1.86 -1.14", "Si 1.85 -1.08 -0.87", "C 0.33 2.45 0.25", "C 0.30 0.25 2.47", "Si 1.50 1.42 1.45", "C 2.52 0.24 0.28", "Si -3.01 -0.86 -0.81", "C -1.84 -1.89 -1.87", "Si -0.80 -0.84 -3.04", "Si -0.78 -3.06 -0.83", "Si -3.04 1.39 1.44", "Si 1.46 1.42 -3.08", "Si 1.47 -3.09 1.41", "C -2.00 2.61 -2.06", "Si -0.80 3.56 1.39", "C -2.01 -2.07 2.63", "C 2.65 -2.06 -2.03", "Si -0.81 1.39 3.59", "C -1.87 2.44 2.46", "Si 1.43 -0.87 3.58", "Si 1.46 3.58 -0.85", "Si 3.62 1.37 -0.85", "Si 3.63 -0.87 1.41", "C 2.51 2.45 -1.92", "C 2.51 -1.93 2.47", "C 2.52 2.46 2.48", "C -4.03 0.27 -1.90", "Si -3.00 1.34 -3.05"]}, "notes_on_the_results": {"doubts": ["In r²SCAN a form with the displaced host atom further from the guest, or the host further rearranged, lies up to 0.5 eV below the lowest compact form. It isn't the zero here, so the barrier may be too low by that much, or the defect may break up before it travels."]}, "warnings_in_any_run_including_those_set_aside": {"cutoff_below_recommended": "The cutoff of 420 eV is below the recommended 500 eV.", "lost_moment": "An atom or the cell lost its initial magnetic moment.", "neb_electronic_states": "The barrier may be based on energies from two different electronic states.", "neb_end_point": "The last end point has a residual force of 0.0654 eV/Å, so the barrier from this end point is underestimated."}, "run_times": ["a first look at one charge, with several r²SCAN relaxations side by side, in our DFT code (129 atoms): 273 s on 16 vCPUs (AMD EPYC).", "a stretch of the search, which is many r²SCAN relaxations and elastic bands, in our DFT code, 3 runs (129 to 251 atoms): 1,181 to 6,218 s each on 16 vCPUs (AMD EPYC).", "r²SCAN single point, in our DFT code, 2 runs (129 atoms): 19 to 21 s each on 16 vCPUs (AMD EPYC).", "r²SCAN single point, at the higher cutoff and on the finer mesh, in our DFT code, 4 runs (251 atoms): 94 to 125 s each on 16 vCPUs (AMD EPYC).", "relaxations in r²SCAN and then in HSE06, in our DFT code, 2 runs (129 atoms): 82 to 140 s each on 16 vCPUs (AMD EPYC, Intel Xeon).", "elastic bands in r²SCAN and then in HSE06, with their ends' relaxations, in our DFT code, 2 runs (129 atoms): 433 to 539 s each on 16 vCPUs (AMD EPYC).", "HSE06 single point, in our DFT code (129 atoms): 61 s on 16 vCPUs (AMD EPYC).", "r²SCAN single points that test a closed shell against spin-polarised states, in our DFT code (251 atoms): 216 s on 16 vCPUs (AMD EPYC).", "r²SCAN and HSE06 single points that test a closed shell against spin-polarised states, in our DFT code, 2 runs (129 atoms): 252 to 368 s each on 16 vCPUs (AMD EPYC)."]}